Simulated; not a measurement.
{"formula": "TaNbGaC", "space_group": "P-3m1", "property": "electric field gradients and quadrupole couplings", "method": {"name": "r²SCAN", "program": "dft", "known_error": "In our tests on 74 crystals, 83 quadrupole couplings of various elements lay typically 10% from the measured ones, and within 25% four times in five, though small ones can be far off."}, "notes": ["The gradients are for atoms at rest. Vzz is the tensor's principal value of largest size. A coupling is the size of eQVzz/h, for the isotope's tabulated quadrupole moment Q (Stone, IAEA, INDC(NDS)-0833, 2021). A site's number counts its element's sites in the structure's order.", "Spin–orbit coupling is left out, which can move the gradients at and beside Ta. In our tests it moved some heavy elements' by next to nothing, and Bi's in Bi₂Se₃ by over half."], "caution": "Some of these results are doubtful; see the notes after them.", "values": {"sites": {"Ta": {"Vzz_1e21_V_per_m2": 8.11, "asymmetry": 0.0, "isotope": "181Ta", "quadrupole_coupling_size_MHz": 622, "highest_NQR_line_MHz": 133}, "Nb": {"Vzz_1e21_V_per_m2": 3.65, "asymmetry": 0.0, "isotope": "93Nb", "quadrupole_coupling_size_MHz": 28.3, "highest_NQR_line_MHz": 4.71}, "Ga": {"Vzz_1e21_V_per_m2": -13.2, "asymmetry": 0.0, "Vzz_axis": "along c", "isotope": "69Ga", "quadrupole_coupling_size_MHz": 54.7, "highest_NQR_line_MHz": 27.4}, "C1": {"Vzz_1e21_V_per_m2": 0.15, "asymmetry": 0.0}, "C2": {"Vzz_1e21_V_per_m2": 0.13, "asymmetry": 0.0}}}, "structure": {"cell": {"a": 3.12, "c": 13.574}, "sites": [["Ta", "2d", "1/3", "2/3", 0.0904], ["Nb", "2d", "1/3", "2/3", 0.4094], ["Ga", "2d", "1/3", "2/3", 0.7503], ["C", "1a", 0, 0, 0], ["C", "1b", 0, 0, 0.5]], "relaxed_in": "r²SCAN", "starting_structure": "a calculated one from the Open Quantum Materials Database"}, "ground_state": {"method": "r²SCAN", "program": "dft", "energy_above_hull_meV_per_atom": 11, "magnetic_order": "none"}, "notes_on_the_results": {"notes": ["By Löwdin's projections, Ga's p orbital along the axis of Vzz holds 0.99 electrons, and the two across it 0.65 each on average. These counts move charge from anions to cations, so they compare only between sites with like neighbours, and to about 0.03 electron. In our tests such counts followed large changes of a gradient, but not always those of about 10%.", "At Ta, Nb, C1 and C2, a coarser mesh of k-points may change the gradient by up to a quarter, or by 0.04 × 10²¹ V/m² where it is small."]}, "run_times": {"this_property": ["r²SCAN single point with electric field gradients, 2 runs (8 atoms): 9 s (3,528 k-points) and 10 s (2,000 k-points) on 16 vCPUs (Intel Xeon).", "r²SCAN single point (8 atoms, 972 k-points): 21 s on 4 vCPUs (Intel Xeon).", "Together these used 6.5 vCPU-minutes."]}}